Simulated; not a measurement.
{"formula": "Ni3O4", "space_group": "Cmmm", "property": "lattice thermal conductivity", "of": {"temperature_K": 600}, "method": {"name": "the phonons' Boltzmann equation with three-phonon, four-phonon and isotope scattering but none by spins, and wave-like tunnelling between branches, on forces from r²SCAN+U", "program": "The DFT code, phono3py 4.13 and FourPhonon 1.3, with our own scripts for the force constants", "known_error": "In our test of r²SCAN near 300 K on 44 crystals that are bonded in three dimensions, it lay typically 13% above single crystals' measured values and 50% above polycrystals', and one in ten was off by a factor of 2. None of those was a metal or a magnet, or held hydrogen."}, "notes": ["The conductivity is a mean over directions, for the perfect lattice as it is at 0 K, whether or not that survives to this temperature.", "The force constants were fitted to the forces in 72 randomly displaced supercells, with Born charges found by perturbation theory with PBEsol+U, on the crystal as relaxed in that.", "The forces are those of the antiferromagnetic state that was calculated, at 0 K. Heat that the spins carry is left out, and so is their scattering of phonons. That scattering would lower the lattice's part, above all where the spins are disordered. In our test at 300 K, MnF₂, MnO and MnTe, and NiO and Fe₂O₃ with a U, came out at 0.7 to 1.4 times their measured conductivities, but Cr₂O₃ at 3.4 times.", "The strongest bonds set the cubic forces' share, which says little of a loosely held atom.", "The carriers' medians are weighted by the heat that each mode carries, and that of the free path needn't be the product of the other two. These medians follow whichever modes still carry the heat, so more scattering can raise them.", "The carriers' speed along a direction is only its part that way, and the figures that name no direction are of the mean.", "Branches are counted from the lowest at each wavevector.", "The phonons' mesh has 1,530 wavevectors, and a listed mode's share of the heat is that of all its equivalent wavevectors together. The modes nearest Γ also stand for the longer waves that the mesh misses, so their shares, and those of the lowest frequencies, depend on the mesh.", "Tunnelling between branches is in the conductivity, and is left out of the shares of the heat and of the medians. Tunnelling isn't calculated again for any figure in grains, with one isotope or without four-phonon scattering.", "The grains' walls are taken to scatter every phonon.", "The heat capacity and the diffusivity too are the vibrations' alone.", "Wavevectors q are in the reciprocal axes of the conventional cell.", "The remaining notes are on the crystal's structure and ground state.", "In our tests on oxides of divalent Mn or Ni, the gap in r²SCAN with a U was mostly too narrow, by up to 1.8 eV.", "r²SCAN+U can choose the wrong magnetic order, or give one to a crystal that really has none."], "structure": {"cell": {"a": 5.943, "b": 8.2, "c": 2.847}, "sites": [["Ni", "2a", 0, 0, 0], ["Ni", "4f", 0.25, 0.25, 0.5], ["O", "4h", 0.2067, 0, 0.5], ["O", "4i", 0, 0.2271, 0]], "relaxed_in": "r²SCAN+U (U = 2.4 eV on Ni)", "starting_structure": "a calculated one from the Materials Project"}, "values": {"conductivity_W_per_m_K": 11, "conductivity_by_axis_W_per_m_K": {"a": 7.5, "b": 8.2, "c": 16}, "isotopically_pure_conductivity_W_per_m_K": 11, "conductivity_in_100_nm_grains_W_per_m_K": 7.5, "lattice_thermal_diffusivity_mm2_per_s": 2.8, "isochoric_heat_capacity_MJ_per_m3_K": 3.84, "heat_carriers": {"median_free_path_nm": 21, "median_speed_km_per_s": 3.8, "median_lifetime_ps": 5.2, "percent_of_heat_capacity_that_carries_half_the_heat": 1.2}, "heat_carriers_along_the_best_direction": {"median_speed_km_per_s": 3.0, "median_lifetime_ps": 3.3, "percent_of_heat_capacity_that_carries_half_the_heat": 1.5}, "heat_carriers_along_the_worst_direction": {"median_speed_km_per_s": 2.8, "median_lifetime_ps": 8.5, "percent_of_heat_capacity_that_carries_half_the_heat": 0.3}, "frequency_below_which_heat_is_carried_cm-1": {"50%": 104, "90%": 287}, "percent_of_heat_by_frequency_cm-1": {"0 to 50": 19, "50 to 100": 29, "100 to 150": 19, "150 to 200": 11, "200 to 250": 8, "250 to 300": 4, "300 to 350": 2, "350 to 400": 2, "400 to 450": 0, "over 450": 5}, "percent_of_heat_by_branch": {"1": 21, "2": 29, "3": 27, "4": 5, "5": 2, "6": 3, "7 to 21": 13}, "modes_that_carry_the_most_heat": [{"branch": 3, "at": "q = (0, 0, 1/17)", "equivalent_wavevectors": 2, "frequency_cm-1": 54, "speed_km_per_s": 7.8, "lifetime_ps": 42, "percent_of_heat": 3.5}, {"branch": 2, "at": "q = (0, 0, 1/17)", "equivalent_wavevectors": 2, "frequency_cm-1": 27, "speed_km_per_s": 3.9, "lifetime_ps": 140, "percent_of_heat": 2.9}, {"branch": 1, "at": "q = (0, 1/5, 0)", "equivalent_wavevectors": 2, "frequency_cm-1": 32, "speed_km_per_s": 3.9, "lifetime_ps": 100, "percent_of_heat": 2.6}, {"branch": 3, "at": "q = (1/9, 0, 0)", "equivalent_wavevectors": 2, "frequency_cm-1": 39, "speed_km_per_s": 6.1, "lifetime_ps": 56, "percent_of_heat": 2.5}, {"branch": 2, "at": "q = (1/9, 0, 0)", "equivalent_wavevectors": 2, "frequency_cm-1": 25, "speed_km_per_s": 4.0, "lifetime_ps": 120, "percent_of_heat": 2.2}, {"branch": 3, "at": "q = (0, 1/5, 1/17)", "equivalent_wavevectors": 4, "frequency_cm-1": 75, "speed_km_per_s": 6.8, "lifetime_ps": 17, "percent_of_heat": 2.1}, {"branch": 2, "at": "q = (1/9, 0, 1/17)", "equivalent_wavevectors": 4, "frequency_cm-1": 36, "speed_km_per_s": 3.9, "lifetime_ps": 62, "percent_of_heat": 2.1}, {"branch": 2, "at": "q = (0, 1/5, 0)", "equivalent_wavevectors": 2, "frequency_cm-1": 33, "speed_km_per_s": 3.9, "lifetime_ps": 63, "percent_of_heat": 1.6}], "heat_capacity_weighted_anharmonic_linewidth_percent_of_frequency": 2.4, "cubic_forces_at_classical_thermal_displacements_percent_of_harmonic": 19, "four_phonon_percent_of_heat_carrying_phonons_scattering": 8, "tunnelling_percent_of_conductivity": 4}, "ground_state": {"method": "r²SCAN+U", "program": "dft", "energy_above_hull_meV_per_atom": 10, "magnetic_order": "antiferromagnetic"}, "notes_on_the_results": {"notes": ["The conductivity would be 10% higher without four-phonon scattering, and 1% lower in the relaxation-time approximation.", "Our own correction for the longest sound waves, which phono3py's mesh samples poorly, gives 11% of the conductivity.", "A separate calculation of its harmonic spectrum, by frozen waves, found no imaginary mode at its own wavevectors."]}, "run_times": {"this_property": ["Drawing of randomly displaced supercells: 2 s on 4 vCPUs (AMD EPYC).", "r²SCAN+U single point, 76 runs (spin-polarised): from 15 s (42 atoms, 12 k-points) to 2.4 min (70 atoms, 32 k-points) on 16 vCPUs, summing to 50 min.", "PBEsol+U single point, 2 runs (14 atoms, spin-polarised): 10 s (4×4×4 k-mesh) and 20 s (300 k-points) on 4 vCPUs (AMD EPYC).", "PBEsol+U relaxation (14 atoms, 4×4×4 k-mesh, spin-polarised, 5 steps): 14 s on 4 vCPUs (AMD EPYC).", "PBEsol+U single point with band energies (14 atoms, 300 k-points, bands at 73 k-points, spin-polarised): 10 s on 16 vCPUs (AMD EPYC).", "PBEsol+U single point with band energies (14 atoms, 300 k-points, bands at 9 k-points, spin-polarised): 20 s on 4 vCPUs (AMD EPYC).", "PBEsol+U DFPT permittivity and Born charges with their ground state (14 atoms, 192 k-points, 384-point k-mesh for the field's response in a reduced basis, spin-polarised): 4.5 min on 16 vCPUs (AMD EPYC).", "phono3py and FourPhonon, phonon Boltzmann transport with three-phonon scattering and randomly sampled four-phonon processes, after a fit of force constants to given forces (7 atoms, 1,530 three-phonon q-points): 5.3 min on 16 vCPUs (AMD EPYC).", "Together these used 16 vCPU-hours."]}}